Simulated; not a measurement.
{"formula": "CsPbBr3", "space_group": "Pnma", "property": "the electronic and static permittivities, Born charges and optical vibrations at Γ", "method": {"name": "the dielectric response, starting from the crystal as relaxed in HSE06", "program": "our DFT code", "run_in": "HSE06", "by_quantity": ["birefringence: HSE06, of the electrons alone, at long wavelengths; in size", "refractive index: HSE06, of the electrons alone, at long wavelengths"], "in_general": "Perturbation theory gives the electronic permittivity and, except in most magnets, the Born charges. Where it can't take the ground state's functional, another stands in. Harmonic vibrations give the ions' part. Against measurements, r²SCAN's electronic permittivity was typically 5% off (HSE06's 2%), at worst 31% high or 66% low, and the top frequency 3%. Across 120 crystals, r²SCAN's static permittivity was typically 4% off below 20, and 21% above. Our DFT code gives the electrons' response and force constants. A repeat uses VASP. Our own scripts take slopes where runs give only forces or Berry phases, impose symmetry and sum rules, find the modes, and apply Gonze and Lee's formulas.", "caveats": ["Our DFT code calculated the response to a field and the vibrations at Γ by perturbation theory in HSE06, for the relaxed crystal. The force constants come from a coarser k-mesh than usual, and are corrected by the change that r²SCAN shows between the two. The field's k-mesh was a little too coarse. So the response is corrected by two thirds of the change that r²SCAN shows from that mesh to a converged one, since HSE06's electronic permittivity changed by about that share in our tests."]}, "caution": "Some of these results are doubtful; see the notes after them.", "values": {"electronic_permittivity": 3.84, "static_permittivity": 31.0, "refractive_index": 1.959, "birefringence": 0.022, "lowest_optical_vibration_at_Γ_in_cm⁻¹": 19, "highest_vibration_at_Γ_without_the_longitudinal_shift_in_cm⁻¹": 148, "highest_vibration_at_Γ_with_the_longitudinal_shift_in_cm⁻¹": 148}, "structure": {"cell": {"a": 8.482, "b": 11.825, "c": 8.214}, "sites": [["Cs", "4c", 0.0572, 0.25, 0.4836], ["Pb", "4a", 0, 0, 0], ["Br", "4c", 0.4854, 0.25, 0.5734], ["Br", "8d", 0.2066, 0.5378, 0.704]], "relaxed_in": "HSE06", "starting_structure": "a measured one from the Crystallography Open Database"}, "notes_on_the_results": {"notes": ["Our DFT code calculated the response to a field and the vibrations at Γ by perturbation theory in HSE06, for the relaxed crystal. The force constants come from a coarser k-mesh than usual, and are corrected by the change that r²SCAN shows between the two. The field's k-mesh was a little too coarse. So the response is corrected by two thirds of the change that r²SCAN shows from that mesh to a converged one, since HSE06's electronic permittivity changed by about that share in our tests. Uncorrected, its mean is 3.75.", "Electronic permittivity ε∞, with the ions held: 3.85 along a, 3.87 along b and 3.78 along c, with a mean of 3.84. Well below the gap and above the vibrations, the mean gives a refractive index of 1.959, and the birefringence is 0.022.", "Born charges in e, as means over directions: Cs +1.28, Pb +3.95, Br1 −1.75 (principal values −3.72, −0.83 and −0.71), Br2 −1.74 (principal values −3.64, −0.80 and −0.78).", "Static permittivity, with the ions free and the cell held: 33.2 along a, 29.4 along b and 30.4 along c, with a mean of 31.0. Of the 27.2 that the ions add to the mean, 6.48 comes from the vibration at 46 cm⁻¹ (kinetic energy 60% Br, 25% Pb and 14% Cs), 6.21 from that at 51 cm⁻¹ (79% Br and 15% Cs) and 3.78 from that at 54 cm⁻¹ (86% Br). The lowest vibration that adds 0.1 or more is at 25 cm⁻¹ (53% Pb and 44% Br), and adds 0.25. The polar vibrations' mean frequency, weighted by what each adds and taken over inverse squares, is 47 cm⁻¹.", "Optical vibrations at Γ, without the longitudinal shift, run from 19 to 148 cm⁻¹, and number 57. The lowest one's kinetic energy is 42% Br, 33% Pb and 25% Cs, and the highest one's 100% Br. With the field that a long polar wave brings, the polar vibrations reach 142 cm⁻¹ at most, so the highest frequency is still the 148 of one that isn't polar.", "The lowest frequency is too near zero to tell whether the crystal would distort, since for such a vibration a real one under 20 cm⁻¹ can't be told from an imaginary one."], "on_the_method": {"caveats": ["The lowest frequency is too near zero to tell whether the crystal would distort, since for such a vibration a real one under 20 cm⁻¹ can't be told from an imaginary one."]}}, "run_times": {"this_calculation": ["Our DFT code, HSE06 DFPT Γ-point phonons with their ground state (20 atoms, 4 k-points): 18 min on 32 vCPUs (AMD EPYC).", "Our DFT code, r²SCAN DFPT Γ-point phonons with their ground state, 2 runs (20 atoms): 3.1 min (4 k-points) and 4.7 min (24 k-points) on 16 vCPUs.", "Our DFT code, HSE06 single point (20 atoms, 8 k-points): 3.2 min on 16 vCPUs (Intel Xeon).", "Our DFT code, HSE06 DFPT permittivity and Born charges with their ground state (20 atoms, 8 k-points): 23 min on 32 vCPUs (AMD EPYC).", "Our DFT code, r²SCAN DFPT permittivity and Born charges with their ground state, 2 runs (20 atoms): 2.8 min (8 k-points) and 5.0 min (24 k-points, 384-point k-mesh for the field's response in a reduced basis) on 16 vCPUs (AMD EPYC).", "Together these used 27 vCPU-hours."]}}